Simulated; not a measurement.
{"film": "amorphous Ga–Zn oxide (Ga:Zn = 1:5)", "defect": "one N in place of an O", "series": "N atoms in place of O in amorphous Ga–Zn oxide (Ga:Zn = 1:5), from site to site", "method": "Plane-wave PAW DFT in our DFT code, at the one k-point (¼, ¼, ¼) and at the film's own fixed lattice. r²SCAN found the structures, with the middle of a smooth cutoff at 330 eV in the searches and then at 540 eV. HSE06, DD-PBE0 and HISS are single points at those structures, at 510 eV. DD-PBE0 has 1/ε∞ = 0.288 of exact exchange, by the film's calculated ε∞, and HISS is a double range-separated hybrid. An even number of electrons was relaxed without spin, and then tested for a lower magnetic state in r²SCAN, but not in the hybrids. \"HSE06, relaxed\" is no single point, but has each structure converged again in HSE06. At each charge DFT relaxed starting structures about the site. Where a first round of those gave a form of the wanted sort, with an even number of electrons, a learned potential proposed more. The lowest form of that sort was taken, which needn't be the lowest in the cell. Where hops were searched, it then settled, step by step, into any lower minimum that it reaches with its charge kept, either over less than 0.2 eV or, if that minimum is no hop away, by a way no higher than its lowest hop. The film wasn't annealed about it. At −1 it's the ion N³⁻ at the chosen O's site, or within 2.5 Å of it. At 0 that N has one hole, and at +1 it's bonded to a neighbouring O, wherever the two then lie. A lone N with two holes, or one that is bonded to several O, wasn't searched. A single hole counts as trapped if two atoms have at least 0.45 of its spin in r²SCAN, by Hirshfeld's moments. r²SCAN tends to spread a hole, and to distort the film too little about it. It may find none where a hybrid would, and the hybrids' single points may bind one too weakly. That, or a missed form, would make the correlation energy U too low. A formation energy has the Fermi level at the same method's conduction edge, counts N from ½N₂ and O from ½O₂ at rest, and has Kumagai and Oba's correction for a charge's images. A level (q/q′) is the Fermi level at which those charges' lowest forms tie. Unless they say otherwise, levels are counted from the same method's conduction edge in the perfect cell, with its atoms at rest, so a positive one is in the band. The valence edge is that cell's highest filled level, and a level under it means that the holes would rather be in the band. Two charges' forms may lie at different places, and what is calculated from both then includes the energy of that move. The edges are from a 2×2×2 mesh through Γ. Electrons that spread over more than a quarter of the atoms are the band's, and give no value. Atoms' charges and spins, lengths and harmonic wavenumbers are r²SCAN's, the last with all but the defect's own atoms held. A free energy adds the ideal gases, those atoms' modes and an O₂'s spin states, less the chosen O's three modes for each O of the film that those atoms include or replace, and no other change in the film's vibrations or edges. To see whether the glass itself had relaxed, each of r²SCAN's forms was undone and relaxed, which can miss a gain. A form one hop away wasn't, and may include one. It's the end of a hop that was recorded, and others may end lower. In, Ga and Zn count as bonded to O, F or N within 2.65, 2.35 and 2.5 Å, and to Cl within 0.35 more. Two anions are bonded within 2.1 Å, or 2.3 with Cl. A metal's count of O leaves out an added O₂. Its bond to O is broken or made if it passes that length by 0.15 Å on both sides. Coordinates are in Å from the middle of the defect's anions, or from the O that has most of a lone hole, as are a form's distances to the chosen site and to other forms. The film's change leaves out any atom that is added or taken out, with its bonds.", "film's_making": "The film is modelled by 7 cubic, periodic and stoichiometric cells of 150 atoms, with no surface and no hydrogen of their own. A learned potential cooled each from a melt, at 30 K/ps from 1,900 to 700 K, at no pressure. Most compositions were cooled more slowly, but those like this one then tend to crystallise. 1 more of this film's cells was dropped for beginning to crystallise. r²SCAN relaxed the cells to zero pressure, though a cube keeps a shear stress of about 1 GPa, and aged them: it put a vacancy (neutral, and +2) or a proton at each O, or a hydride beside each metal atom, relaxed, undid that and relaxed again, and kept any form that was over 0.04 eV lower with no O–O or metal–metal bond. A wider search can still find lower ones. A sputtered or ALD film isn't made so, and its structure may differ.", "known_errors": "At 30 sites of ten such defects in three compositions, r²SCAN's search was repeated with up to twice the starts and other random shakes. Of their 55 forms, 51 kept their energy within 0.05 eV. The other four differed by 0.3 to 0.5 eV (20 to 35% of r²SCAN's mean gap), two each way, so a search can miss a lower form. In cells four times as large, relaxed again in r²SCAN at the lower cutoff and with no new search, 55 formation energies moved by 0.13 eV, and 39 levels by 0.12 (root mean squares; both about 9% of that gap). Those of charged added O, of two holes and of two trapped electrons moved by up to 0.5. At the same structures, 16 r²SCAN levels differed in VASP by 0.04 eV, and 47 formation energies by 0.08 (root mean squares; 3 and 6% of that gap). From each method's conduction edge, 27 two-electron levels of added O, and of N, F or Cl in an O's place, lay on average 0.60 eV higher in r²SCAN than in the RPA with G₀W₀'s edge, and 0.42 higher in HSE06 (20 and 14% of G₀W₀'s gap). DD-PBE0's and HISS's differed from the RPA's by 2 and 4% of it (root mean squares).", "lab_check": "No energy or level of this defect in an amorphous film was compared with a measurement, so those and their trends with composition are unchecked. In crystals, the enthalpies of making Zn₃N₂, GaN and InN from their metals' oxides and N₂, with O₂ given off, were compared with measured ones, at 298 K and with r²SCAN's harmonic modes. HSE06's were 8% too low (0.39 eV for each N; a root mean square), which misses our bar of 0.2 eV, DD-PBE0's 8%, r²SCAN's 6% and HISS's 3%. HSE06's changes between metals were off by 22% of the measured changes, within our bar of 50%. In crystalline ZnO, the (0/−1) level's depth under the conduction edge was compared with a measured optical threshold. HSE06's was 45% too shallow (0.95 eV), which misses our bar of 0.3 eV, r²SCAN's 72%, DD-PBE0's 30% and HISS's 27%, though a threshold can overstate a level's depth. There HSE06 puts most of the neutral form's hole on N, as is observed. The level's change between oxides is unchecked. HSE06's gap of amorphous InGaZnO₄ is 21% under measured ones, and DD-PBE0's and HISS's are 8 to 9% over.", "cell": {"atoms": "Ga12 Zn60 O78", "side_Å": 12.29, "film's_density_g/cm³": 5.27}, "site": "cell 7, site 147 (Zn4), an O that was chosen at random, apart from its cell's others, though its defect then led to a lower form of the cell", "that_O_in_the_perfect_film": {"its_metals_(and_how_many_O_each_has)": "Zn at 1.85 Å (3 O), Zn at 1.94 Å (4 O), Zn at 2.02 Å (4 O), Zn at 2.44 Å (5 O)", "Bader_charge_e": -1.27, "electron's_potential_energy_over_the_mean_at_O_eV": -0.06}, "cell's_gap_eV": {"r²SCAN": 1.34, "HSE06": 2.54, "DD-PBE0": 3.61, "HSE06, relaxed": 2.57}, "calculated_static_permittivity_in_the_correction": 11.1, "charges": [{"charge": "+1", "starting_structures": "34, of which 3 shared their charge with a band, or had no bond to hold it", "it_is": "N bonded to an O", "bonds": ["O–N at 1.522 Å"], "its_anions": [{"atom": "O", "its_metals_(and_how_many_O_each_has)": "Zn at 1.95 Å (4 O), Zn at 1.97 Å (4 O)", "Bader_charge_e": -0.9}, {"atom": "N", "its_metals_(and_how_many_O_each_has)": "Zn at 1.91 Å (3 O), Zn at 1.95 Å (3 O), Zn at 1.96 Å (3 O)", "Bader_charge_e": -0.85}], "from_the_chosen_site_Å": 0.7, "film's_change": {"furthest_move": "O by 3.22 Å", "move_over_0.5_Å": "5 O, 7 Zn and 1 Ga", "bonds_broken": "1 Ga–O and 11 Zn–O", "bonds_made": "1 Ga–O and 9 Zn–O"}, "its_own_atoms'_wavenumbers_cm⁻¹": [778, 670, 569, 510, 335, 256], "highest_filled_Kohn–Sham_level,_where_it's_over_the_valence_edge_and_lies_at_the_defect,_from_the_conduction_edge_eV": {"HSE06": -1.67, "DD-PBE0": -2.71, "HISS": -2.5, "HSE06, relaxed": -1.6}, "of_which_the_images'_correction_in_r²SCAN_eV": 0.05, "to_add_for_a_free_energy_eV": {"against": "1 bar of N₂ and 0.2 bar of O₂"}}, {"charge": "0", "starting_structures": "10, of which 2 shared their charge with a band, or had no bond to hold it", "its_anions": [{"atom": "N", "its_metals_(and_how_many_O_each_has)": "Zn at 1.85 Å (2 O), Zn at 1.92 Å (3 O), Zn at 1.96 Å (3 O)", "Bader_charge_e": -1.13, "spin": 0.74}], "atoms_with_at_least_0.1_of_the_hole's_spin": [{"atom": "N", "its_metals_(and_how_many_O_each_has)": "Zn at 1.85 Å (2 O), Zn at 1.92 Å (3 O), Zn at 1.96 Å (3 O)", "Bader_charge_e": -1.13, "spin": 0.74, "is_the_defect's_own_atom": true}], "from_the_chosen_site_Å": 0.46, "film's_change": {"furthest_move": "Zn by 1.49 Å", "move_over_0.5_Å": "2 Zn and 1 Ga", "bonds_broken": "3 Zn–O", "bonds_made": "1 Ga–O and 3 Zn–O"}, "atoms_within_3.5_Å_xyz": "N 0.00 0.00 0.00; Zn -1.68 -0.41 0.66; Zn 0.36 0.98 -1.61; Zn 1.49 -0.58 1.13; O 1.99 -1.90 -0.26; O 0.64 2.84 -0.95; Zn 1.27 -1.83 -2.14; O 2.89 0.72 1.17; Zn 2.03 2.46 0.42; O -1.33 1.17 -2.71; O 0.86 -1.79 2.63; O -3.21 0.66 0.36; O -2.25 -1.51 2.09"}, {"charge": "−1", "starting_structures": "24", "it_is": "a nitride ion", "its_anions": [{"atom": "N", "Bader_charge_e": -1.51}], "from_the_chosen_site_Å": 0.24, "film's_change": {"furthest_move": "Zn by 1.26 Å", "move_over_0.5_Å": "2 Zn and 2 O", "bonds_broken": "3 Zn–O", "bonds_made": "1 Ga–O and 3 Zn–O"}, "its_own_atoms'_wavenumbers_cm⁻¹": [646, 560, 431], "highest_filled_Kohn–Sham_level,_where_it's_over_the_valence_edge_and_lies_at_the_defect,_from_the_conduction_edge_eV": {"r²SCAN": -0.8, "DD-PBE0": -2.89, "HISS": -2.65, "HSE06, relaxed": -1.89}, "of_which_the_images'_correction_in_r²SCAN_eV": 0.11, "to_add_for_a_free_energy_eV": {"against": "1 bar of N₂ and 0.2 bar of O₂"}}], "between_the_charges'_forms_in_r²SCAN_Å": {"+1 and 0": 1.1, "+1 and −1": 0.5, "0 and −1": 0.7}, "repeats": [{"method": "r²SCAN in VASP 6.6.1, with its usual PAW potentials (In_d, Ga_d, Zn, O and N), at 600 eV and at the same k-point and structures. Where a filled level lies within 0.5 eV of the conduction edge, the lower of a singlet and a triplet is taken. A charged cell's PBEsol start warns of BRMIX, as it begins from neutral atoms. The gases, the alignment, the gap and the edge are VASP's own, the last two from a run at Γ alone.", "cell's_gap_eV": 1.31}], "notes": ["Adding this defect and undoing it lowered the cell by 0.69 eV in r²SCAN, so the search began again from the lower cell, in which the chosen O may have moved, and all values are counted from that.", "At charge +1, a lower form was kept from the search before that. Its film's change may include the difference between the two cells.", "At charge +1, the film doesn't go back once the defect is undone, but in r²SCAN stays 0.39 eV over where it began."], "note_on_the_runs": "A run of rough relaxations has up to four, with the time of all and the steps of the longest.", "run_times": ["rough r²SCAN relaxations of a search, in our DFT code, 134 runs (150 atoms): 56 to 1,972 s each on 4 vCPUs (AMD EPYC, AMD EPYC 9755, Intel Xeon).", "relaxations with a learned potential, and not DFT, 8 runs (150 atoms): 3 to 8 s each on one shared H100.", "r²SCAN relaxation and single point, in our DFT code, 10 runs (150 atoms): 110 to 247 s each on 8 vCPUs (AMD EPYC, AMD EPYC 9755, Intel Xeon).", "single points in HSE06, DD-PBE0, HISS, with the search for lower states, in our DFT code, 4 runs (150 atoms): 33 to 100 s each on one H100.", "HSE06 relaxation and single point, in our DFT code, 4 runs (150 atoms): 19 to 39 s each on one H100.", "r²SCAN force constants by finite differences, in our DFT code, 3 runs (150 atoms): 185 to 612 s each on 8 vCPUs (AMD EPYC 9755, Intel Xeon).", "the molecule N₂ in each method, with its modes, in our DFT code (2 atoms): 271 s on 8 vCPUs (AMD EPYC 9755).", "the molecule O₂ in each method, in our DFT code (2 atoms): 270 s on 8 vCPUs (AMD EPYC).", "rough r²SCAN relaxations of a search, in our DFT code (150 atoms): 8 s on one H200.", "single points in r²SCAN, HSE06, DD-PBE0, HISS, with the search for lower states, in our DFT code (150 atoms): 101 s on one H100.", "single points in HSE06, with the search for lower states, in our DFT code (150 atoms): 33 s on one H100.", "r²SCAN relaxation and single point, in our DFT code (150 atoms): 10 s on one H200."]}